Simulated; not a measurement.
{"formula": "TaFeRh2", "space_group": "P4/mmm", "property": "magnetic ground state among collinear orders", "method": {"name": "r²SCAN", "program": "dft", "known_error": "On metals of V to Ni other than oxides and halides in our tests, it told rightly whether a magnet has a net moment or is an antiferromagnet in 82 of 96, made strong magnets' net moments 14% too large on average, and gave moments to 13 of 22 that have no magnetic order. Its competing phases and elements may have used any of our builds. Put on one zero, their energies agreed within 0.13 meV per atom in nine of ten, but about one magnetic run in fifty ended in another state."}, "notes": ["The moments are spins alone, and a site's is that within a sphere whose radius is about 0.4 of its atom's shortest bond.", "The values with spin–orbit coupling rest on a further run, with no atom moved and the spins started along c. All the others leave it out.", "Moments that are too large can reverse the polarisation's sign, as they do in iron.", "r²SCAN puts the magnetic metals Cr, Fe and Co too low in energy beside many of their compounds, so one that has been made can seem unstable, most of all where that element is among its competing phases.", "In our tests r²SCAN made most magnetic metals' net moments too large, a few by over half. A weak moment can be several times too large, and even a large one may not be real."], "caution": "Some of these results are doubtful; see the notes after them.", "values": {"magnetic_order": "ferromagnetic", "kind_of_order_is_decided_in_this_method": true, "net_moment_μB_per_formula_unit": 2.71, "magnetisation_T": 0.56, "site_moments_μB": {"Ta": -0.29, "Fe": 2.87, "Rh": 0.2}, "spin_polarisation_at_fermi_level_percent": -68, "with_spin_orbit": {"sizes_of_spin_moments_μB": {"Ta": 0.29, "Fe": 2.87, "Rh": 0.2}, "net_spin_moment_μB_per_formula_unit": 2.72}, "without_it_on_the_same_k_points": {"sizes_of_spin_moments_μB": {"Ta": 0.29, "Fe": 2.87, "Rh": 0.2}, "net_spin_moment_μB_per_formula_unit": 2.71}, "list_of_orders": [{"order": "parallel spins", "energy_meV_per_magnetic_atom": 0}, {"order": "spins opposed in none of the Fe–Fe pairs at 3.68 Å and 1/4 at 3.93 Å", "energy_meV_per_magnetic_atom": 37}, {"order": "spins opposed in none of the Fe–Fe pairs at 3.68 Å and all at 3.93 Å", "energy_meV_per_magnetic_atom": 54}, {"order": "spins opposed in none of the Fe–Fe pairs at 3.68 Å and half at 3.93 Å", "energy_meV_per_magnetic_atom": 76}, {"order": "spins opposed in all of the Fe–Fe pairs at 3.68 Å and none at 3.93 Å", "energy_meV_per_magnetic_atom": 111}]}, "structure": {"cell": {"a": 3.934, "c": 3.672}, "sites": [["Ta", "1a", 0, 0, 0], ["Fe", "1c", 0.5, 0.5, 0], ["Rh", "2e", 0, 0.5, 0.5]], "relaxed_in": "r²SCAN", "starting_structure": "a calculated one from the Alexandria database"}, "ground_state": {"method": "r²SCAN", "program": "dft", "energy_above_hull_meV_per_atom": 16}, "notes_on_the_results": {"notes": ["By their coarse meshes of k-points, the list's energies can be several meV off.", "The polarisation is averaged over about 0.1 eV, and is negative since it favours the minority spin.", "The opposed moments on Ta are too small to count in the order's name, and over 0.5 μB they would make it ferrimagnetic.", "This is the lowest state found from eight collinear starts. The list's distances and energies, per Fe, are from rougher runs with fewer k-points, on the structure relaxed from parallel spins. With the two compared states relaxed and with the full k-points, the best other state of short period (spins opposed in none of the pairs at 3.68 Å and all at 3.93 Å) lies 46 meV per Fe higher. An order that turns over less often, as with two layers up and two down, or unevenly, as with one spin in four, lies closer to parallel spins, at +32 meV per Fe with the full k-points, but isn't counted as the best other state. The list leaves out further states, from +171 up."]}}